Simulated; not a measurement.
{"formula": "Y3Pd", "space_group": "Pnma", "property": "surface energy and work function", "of": {"face": "(0 0 1)", "termination": "Pd, with Y at 0.52 Å beneath it as cut"}, "method": {"name": "r²SCAN on a slab", "program": "dft", "known_error": "In our r²SCAN tests on four faces of Fe and Ni, work functions were 0.25 to 1.0 eV too low, and Fe's mean surface energy matched measurement; other magnets' are untested."}, "notes": ["The slab was started in the crystal's magnetic order, and no other was tried at the face.", "The surface stress is rough: in our test on one face of a metal, it went from 0.8 to 1.9 N/m with the mesh and the thickness.", "The cut breaks 14.3 Y–Y (3.59 to 3.66 Å) and 11.4 Y–Pd (2.81 to 3.48 Å) bonds per nm², for the two new faces together.", "The slab is bare and stoichiometric. A learned potential (PET-OMat) chose its cut and starting positions, from which r²SCAN relaxed it. A reconstruction may have been missed, and no other thickness was tried."], "caution": "The crystal's structure or ground state is in some doubt; see the notes after the results.", "structure": {"cell": {"a": 7.077, "b": 9.902, "c": 6.452}, "sites": [["Y", "4c", 0.0308, 0.25, 0.1393], ["Y", "8d", 0.1752, 0.0633, 0.6766], ["Pd", "4c", 0.3849, 0.25, 0.941]], "relaxed_in": "r²SCAN", "starting_structure": "a calculated one from the Materials Project", "slab": {"atoms": 32, "thickness_A": 12.9, "surface_cell": {"a": 7.08, "b": 9.9, "gamma": 90.0}}}, "values": {"surface_energy_J_per_m2": 1.15, "work_function_eV": 3.35, "tensile_surface_stress_averaged_over_directions_N_per_m": -0.1, "outer_atoms_move_out_from_slab_middle_A": {"Pd": -0.51}}, "ground_state": {"method": "r²SCAN", "program": "dft", "energy_above_hull_meV_per_atom": 0, "magnetic_order": "ferromagnetic"}, "notes_on_the_results": {"notes": ["The remaining notes are on the crystal's structure and ground state.", "DFT often gives a metal weak moments that the real one lacks, so this one's may not be real."]}, "run_times": {"this_property": ["The learned potential PET-OMat, first guess at the structure, which DFT may not use (16 atoms): 11 s on 4 vCPUs (AMD EPYC).", "The learned potential PET-OMat, screening and relaxations of candidate slabs, 4 runs (at most 96 atoms): from 52 s (1 face) to 3.5 min (14 faces) on 16 vCPUs (AMD EPYC), summing to 6.3 min.", "r²SCAN relaxation in a fixed cell, 4 runs (32 atoms, spin-polarised, cell with vacuum): from 3.5 min (24 k-points, 5 steps) to 8.0 min (24 k-points, 6 steps) on 16 vCPUs (AMD EPYC), summing to 19 min.", "r²SCAN single point, 7 runs (spin-polarised): from 1.8 min (16 atoms, 540 k-points) to 9.6 min (32 atoms, 54 k-points, cell with vacuum) on 16 vCPUs (AMD EPYC), summing to 31 min.", "Together these used 15 vCPU-hours.", "These runs were for 4 cuts of its faces together."]}}